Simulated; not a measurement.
{"material": "I4/mmm SrGa₄(101) on C2/m NbSb₂(20-1)", "family": "joints between two conductors", "design": {"substrate": "NbSb2", "film": "SrGa4", "fit": 1}, "method": "One abrupt interface between two stoichiometric slabs in vacuum, at 0 K, with the film strained to the substrate. Indices are on the axes of each space group's standard setting. Each crystal was relaxed beforehand in r²SCAN+rVV10 in VASP. The learned potential PET-MAD ranked its faces and endings, and with D3 chose the arrangement, and but for magnetic metals and some other magnets set the film's thinning and inner displacements and each slab's far face, which DFT holds as they are. r²SCAN+rVV10 in our DFT code (PAW, 480 eV, dipole correction) relaxed up to 6 Å on each side of the interface, and the same atoms of each slab alone, for up to three pairs of endings. The values are those of the pair with the highest work of separation less the cost of its two cuts, which is the potential's less what the bare slabs gain in DFT.", "check_against_measurements": {"summary": "The works were compared with published values for 30 pairs. The 6 pairs of solid elements, whose values rest on estimated surface energies, were 0.27 J/m² off (root mean square), but the 24 of a metal on a carbide, nitride or boride, mostly measured as liquid drops and then raised by 28% (the median by which the solid metals' calculated surface energies exceed their liquids' measured surface tensions), were 1.3 J/m² too high on average, and their differences hardly beat predicting none (1.15 against 1.26 J/m²). The work functions of 41 faces, nearly all of elements, were 0.31 eV off, and 0.11 eV too low on average. Works between other compounds, and the distance, are unchecked. About a fifth of the library was added after this comparison: most of its magnets, ordered alloys and semimetals, every crystal of over 24 atoms, and those with Pr, Nd or a noble gas.", "properties": {"work of separation": {"bar": "missed, with an error in a change of 1.18 J/m², against a bar of 0.45 and 1.44 for predicting no change", "least_change_taken_as_resolved": "1.45 J/m²"}, "contact potential": {"bar": "missed, with an error in a change of 0.41 eV, against a bar of 0.30 and 0.82 for predicting no change", "least_change_taken_as_resolved": "0.45 eV"}}}, "warnings": ["Nothing tests how far the two crystals would react in time, or whether this interface could be grown. Other faces, endings or oxygen contents can give very different values."], "caution": "Some of these results are doubtful; see the notes after them.", "substrate": {"formula": "NbSb2", "space_group": "C2/m", "lattice_lengths_A": [10.262, 3.658, 8.371], "face": "(20-1)", "cells_in_the_ending": 1, "outer_planes_before_relaxing": "Sb, Sb at 0.3 Å, Nb at 1.0 Å, Nb at 2.1 Å", "on_the_relaxed_bare_face": "each element's outermost atom lies at a depth of 0.0 Å for Sb and 1.0 Å for Nb", "bare_work_function_eV": 4.83}, "film": {"formula": "SrGa4", "space_group": "I4/mmm", "lattice_lengths_A": [4.405, 4.405, 10.643], "face": "(101)", "cells_in_the_ending": 1, "outer_planes_before_relaxing": "Ga, Ga at 0.5 Å, Ga at 1.5 Å, Ga at 2.0 Å", "on_the_relaxed_bare_face": "each element's outermost atom lies at a depth of 0.0 Å for Ga and 3.0 Å for Sr", "note": "The lattice lengths are the unstrained crystal's, and the bare levels the strained film's.", "bare_work_function_eV": 4.54}, "fit": "4 cells of SrGa₄(101) on 4 of NbSb₂(20-1), with [010] along [1-32], in 106.9 Å² and 132 atoms; the film is strained by +4.5% and +0.8% in the plane and −1.9% along its normal", "values": {"work_of_separation_J_per_m2": 1.35, "shortest_distance_across_A": 2.63, "contact_potential_eV": -0.29}, "standard_errors": {"contact_potential_eV": 0.26, "shortest_distance_across_A": 0.03}, "definitions": {"work_of_separation_J_per_m2": "The energy to part the interface into two relaxed slabs, with the film still strained.", "shortest_distance_across_A": "The shortest distance between an atom of the substrate and one of the film.", "contact_potential_eV": "The film's work function less the substrate's, on the bare faces that join.", "standard_errors": "Rough allowances for tied endings, a field in a slab, charge in r²SCAN's bands or a semimetal's gap on the k-mesh. They aren't statistical, and leave out the method's own error."}, "search": ["the learned potential PET-MAD, with D3's dispersion, relaxed 48 placings of 3 pairs of endings, and has a work of separation of 1.48 J/m² for this one", "NbSb₂ ends, before relaxing and in one cell of its face, in Sb, Sb at 0.3 Å, Nb at 1.0 Å, Nb at 2.1 Å", "SrGa₄ ends, before relaxing and in one cell of its face, in Ga, Ga at 0.5 Å, Ga at 1.5 Å, Ga at 2.0 Å"], "other_endings": ["in the same DFT with SrGa₄ ending in Ga, Ga at 0.5 Å, Sr at 1.6 Å, Ga at 2.6 Å, which ranks 0.01 J/m² behind: contact potential −0.81 eV and work of separation 1.34 J/m², with a bare work function of 4.02 eV for SrGa₄ and Ga–Sb nearest across (its joined cell's furthest atom, of Ga, moved 0.59 Å)", "in the same DFT with SrGa₄ ending in Sr, Ga at 1.0 Å, Ga at 1.6 Å, Ga at 2.5 Å, which ranks 0.21 J/m² behind: contact potential −2.46 eV and work of separation 1.14 J/m², with a bare work function of 2.37 eV for SrGa₄ and Ga–Sb nearest across (its joined cell's furthest atom, of Ga, moved 0.91 Å)", "another pair of endings ties with the first, in this ranking or in the potential's alone, so its values could have come first"], "bonding": "shortest distance across 2.63 Å (Ga–Sb, the film's atom first); contacts within 1.17 times their covalent radii and 0.7 Å of both atoms' shortest: Ga–Sb 9.4 per nm² at 2.63–2.95 Å, Ga–Nb 2.8 per nm² at 2.63–2.88 Å", "structure": {"cell_A": [[-5.487, 7.305, 0.0], [-9.145, -7.305, 0.0], [0.0, 0.0, 40.32]], "symbols": "Sb Sb Nb Nb Sb Sb Sb Sb Nb Nb Sb Sb Sb Sb Nb Nb Sb Sb Sb Sb Nb Nb Sb Sb Sb Sb Nb Nb Sb Sb Sb Sb Nb Nb Sb Sb Sb Sb Nb Nb Sb Sb Sb Sb Nb Nb Sb Sb Sb Sb Nb Nb Sb Sb Sb Sb Nb Nb Sb Sb Sb Sb Nb Nb Sb Sb Sb Sb Nb Nb Sb Sb Sr Ga Ga Ga Ga Sr Ga Ga Ga Ga Sr Ga Ga Ga Ga Sr Ga Ga Ga Ga Sr Ga Ga Ga Ga Sr Ga Ga Ga Ga Sr Ga Ga Ga Ga Sr Ga Ga Ga Ga Sr Ga Ga Ga Ga Sr Ga Ga Ga Ga Sr Ga Ga Ga Ga Sr Ga Ga Ga Ga", "substrate_atoms": 72, "positions_from_the_learned_potential_A": [[-5.49, -0.78, 7.26], [-10.98, 2.41, 7.51], [-3.67, -2.78, 8.33], [-10.98, 0.12, 9.43], [-9.15, 2.21, 9.98], [-5.49, -1.94, 10.36], [-3.66, -0.05, 12.34], [-9.14, 3.1, 12.66], [-5.49, -2.12, 13.29], [-9.14, 0.81, 14.45], [-10.97, 2.89, 15.08], [-3.66, -1.27, 15.4], [-9.13, 0.62, 17.38], [-5.47, -3.54, 17.75], [-3.65, -1.46, 18.36], [-10.92, 1.47, 19.44], [-9.09, 3.55, 20.31], [-5.48, -0.51, 20.38], [-1.83, -0.78, 7.26], [-7.32, 2.41, 7.51], [-5.49, 4.52, 8.33], [-7.32, 0.12, 9.43], [-5.49, 2.21, 9.98], [-7.32, 5.36, 10.36], [-5.49, 7.26, 12.34], [-5.49, 3.1, 12.66], [-7.32, 5.18, 13.29], [-5.49, 0.81, 14.45], [-7.32, 2.89, 15.08], [-5.49, 6.04, 15.4], [-5.48, 0.63, 17.37], [-7.32, 3.78, 17.72], [-5.49, 5.86, 18.32], [-7.31, 1.49, 19.47], [-5.54, 3.58, 20.23], [-1.82, -0.51, 20.36], [-12.81, -0.78, 7.26], [-3.66, 2.41, 7.51], [-10.98, -2.78, 8.33], [-3.66, 0.12, 9.43], [-1.84, 2.21, 9.98], [-12.81, -1.94, 10.36], [-10.97, -0.05, 12.34], [-10.97, -4.21, 12.66], [-12.8, -2.12, 13.29], [-1.83, 0.81, 14.45], [-3.66, 2.89, 15.08], [-10.97, -1.27, 15.4], [-1.83, 0.64, 17.37], [-3.67, 3.78, 17.75], [-10.97, -1.47, 18.35], [-3.66, 1.49, 19.4], [-10.98, -3.76, 20.29], [-12.81, -0.51, 20.36], [-9.15, -0.78, 7.26], [-9.15, -4.89, 7.51], [-7.32, -2.78, 8.33], [-9.15, -7.18, 9.43], [-7.32, -5.09, 9.98], [-9.15, -1.94, 10.36], [-7.32, -0.05, 12.34], [-7.32, -4.21, 12.66], [-9.14, -2.12, 13.29], [-12.8, 0.81, 14.45], [-9.14, -4.41, 15.08], [-7.32, -1.27, 15.4], [-12.8, 0.63, 17.38], [-9.14, -3.52, 17.73], [-7.3, -1.45, 18.31], [-9.15, -5.77, 19.47], [-7.26, -3.77, 20.24], [-9.13, -0.62, 20.4], [-2.12, -1.65, 33.06], [-8.59, -6.85, 32.55], [-1.77, 1.53, 31.91], [-3.73, 0.03, 30.81], [-9.35, -4.45, 30.27], [-0.72, -0.52, 29.29], [-7.25, -5.75, 28.23], [-9.65, -4.74, 27.73], [-2.38, 1.18, 26.75], [-2.04, -1.45, 26.41], [-8.52, -6.63, 25.29], [-2.65, 0.67, 24.21], [-7.95, 5.29, 24.0], [-9.36, -5.22, 22.19], [-0.8, -0.5, 22.75], [-8.07, -3.48, 33.06], [-5.39, -1.38, 32.55], [-7.72, -0.29, 31.91], [-9.67, -1.8, 30.81], [-6.15, 1.03, 30.27], [-6.67, -2.35, 29.29], [-4.05, -0.28, 28.23], [-6.45, 0.74, 27.73], [-8.34, -0.69, 26.76], [-8.04, -3.24, 26.28], [-5.44, -1.23, 25.23], [-8.7, -0.91, 23.14], [-8.3, -3.56, 23.76], [-6.96, 0.97, 22.23], [-6.47, -2.26, 22.35], [-4.87, 2.0, 33.06], [-11.33, -3.2, 32.55], [-4.52, 5.18, 31.91], [-6.47, 3.68, 30.81], [-12.09, -0.79, 30.27], [-3.47, 3.13, 29.29], [-9.99, -2.1, 28.23], [-12.39, -1.08, 27.73], [-5.11, 4.84, 26.76], [-4.81, 2.19, 26.31], [-11.3, -3.21, 25.11], [-5.56, 4.39, 24.22], [-5.0, 1.71, 23.75], [-12.94, -1.43, 22.84], [-3.76, 3.29, 22.23], [-10.81, 0.17, 33.06], [-8.13, 2.28, 32.55], [-4.97, -3.95, 31.91], [-6.93, -5.45, 30.81], [-3.41, -2.62, 30.27], [-9.41, 1.31, 29.29], [-6.79, 3.38, 28.23], [-3.7, -2.91, 27.73], [-5.6, -4.3, 26.79], [-10.7, 0.33, 26.35], [-8.12, 2.18, 25.16], [-5.95, -4.66, 24.27], [-11.03, -0.18, 23.92], [-4.22, -3.27, 22.87], [-10.69, 1.54, 22.07]], "relaxed_positions_A": [[-5.49, -0.78, 7.26], [-10.98, 2.41, 7.51], [-3.67, -2.78, 8.33], [-10.98, 0.12, 9.43], [-9.15, 2.21, 9.98], [-5.49, -1.94, 10.36], [-3.66, -0.05, 12.34], [-9.14, 3.1, 12.66], [-5.49, -2.12, 13.29], [-9.14, 0.81, 14.45], [-10.97, 2.89, 15.08], [-3.66, -1.27, 15.4], [-9.14, 0.59, 17.39], [-5.46, -3.54, 17.79], [-3.65, -1.46, 18.39], [-10.93, 1.46, 19.46], [-9.12, 3.51, 20.37], [-5.49, -0.53, 20.41], [-1.83, -0.78, 7.26], [-7.32, 2.41, 7.51], [-5.49, 4.52, 8.33], [-7.32, 0.12, 9.43], [-5.49, 2.21, 9.98], [-7.32, 5.36, 10.36], [-5.49, 7.26, 12.34], [-5.49, 3.1, 12.66], [-7.32, 5.18, 13.29], [-5.49, 0.81, 14.45], [-7.32, 2.89, 15.08], [-5.49, 6.04, 15.4], [-5.48, 0.62, 17.39], [-7.31, 3.76, 17.77], [-5.5, 5.86, 18.36], [-7.31, 1.46, 19.5], [-5.55, 3.53, 20.29], [-1.8, -0.55, 20.4], [-12.81, -0.78, 7.26], [-3.66, 2.41, 7.51], [-10.98, -2.78, 8.33], [-3.66, 0.12, 9.43], [-1.84, 2.21, 9.98], [-12.81, -1.94, 10.36], [-10.97, -0.05, 12.34], [-10.97, -4.21, 12.66], [-12.8, -2.12, 13.29], [-1.83, 0.81, 14.45], [-3.66, 2.89, 15.08], [-10.97, -1.27, 15.4], [-1.83, 0.63, 17.39], [-3.67, 3.75, 17.79], [-10.99, -1.47, 18.37], [-3.66, 1.47, 19.47], [-11.01, -3.78, 20.34], [-12.81, -0.52, 20.39], [-9.15, -0.78, 7.26], [-9.15, -4.89, 7.51], [-7.32, -2.78, 8.33], [-9.15, -7.18, 9.43], [-7.32, -5.09, 9.98], [-9.15, -1.94, 10.36], [-7.32, -0.05, 12.34], [-7.32, -4.21, 12.66], [-9.14, -2.12, 13.29], [-12.8, 0.81, 14.45], [-9.14, -4.41, 15.08], [-7.32, -1.27, 15.4], [-12.81, 0.61, 17.39], [-9.14, -3.54, 17.77], [-7.3, -1.46, 18.34], [-9.16, -5.78, 19.52], [-7.26, -3.76, 20.3], [-9.13, -0.63, 20.42], [-2.1, -1.66, 33.15], [-8.56, -6.87, 32.64], [-1.75, 1.52, 32.0], [-3.71, 0.02, 30.91], [-9.33, -4.46, 30.37], [-0.7, -0.53, 29.39], [-7.22, -5.77, 28.33], [-9.62, -4.75, 27.83], [-2.36, 1.18, 26.84], [-2.03, -1.46, 26.49], [-8.46, -6.66, 25.38], [-2.61, 0.61, 24.31], [-7.92, 5.24, 24.07], [-9.28, -5.25, 22.23], [-0.78, -0.53, 22.82], [-8.04, -3.49, 33.15], [-5.36, -1.39, 32.64], [-7.69, -0.31, 32.0], [-9.65, -1.81, 30.91], [-6.13, 1.02, 30.37], [-6.64, -2.36, 29.39], [-4.02, -0.29, 28.33], [-6.42, 0.73, 27.83], [-8.32, -0.71, 26.92], [-8.01, -3.25, 26.38], [-5.39, -1.25, 25.32], [-8.7, -0.98, 23.14], [-8.32, -3.61, 23.87], [-6.95, 0.92, 22.3], [-6.49, -2.31, 22.45], [-4.84, 1.99, 33.15], [-11.31, -3.21, 32.64], [-4.49, 5.17, 32.0], [-6.45, 3.67, 30.91], [-12.07, -0.81, 30.37], [-3.44, 3.12, 29.39], [-9.97, -2.11, 28.33], [-12.37, -1.1, 27.83], [-5.1, 4.83, 26.86], [-4.78, 2.17, 26.37], [-11.3, -3.18, 25.23], [-5.53, 4.34, 24.33], [-4.92, 1.63, 23.76], [-12.96, -1.41, 22.9], [-3.77, 3.37, 22.33], [-10.79, 0.16, 33.15], [-8.11, 2.27, 32.64], [-4.95, -3.96, 32.0], [-6.91, -5.46, 30.91], [-3.38, -2.63, 30.37], [-9.39, 1.29, 29.39], [-6.77, 3.36, 28.33], [-3.68, -2.92, 27.83], [-5.57, -4.32, 26.88], [-10.66, 0.28, 26.41], [-8.12, 2.16, 25.23], [-5.9, -4.65, 24.34], [-11.02, -0.19, 23.95], [-4.21, -3.26, 22.93], [-10.79, 1.52, 22.09]], "largest_force_eV_per_A": 0.028}, "notes_on_the_results": {"warnings": ["NbSb₂ has few states at its Fermi level, which its faces, strain or doping can therefore move, and it's calculated without spin–orbit coupling.", "The joined cell has rearranged, moving an atom of Ga in SrGa₄ by 1.5 Å, and another search could end elsewhere.", "The crystals have begun to react or mix, and the values include that. These atoms have lost at least half of their shortest bonds to their own crystal, and are bonded to the other: 1 Ga of SrGa₄ (from Ga to Nb)."]}, "run_times": ["structure search with the learned potential PET-MAD and D3 (132 atoms): 254 s on 16 vCPUs (AMD EPYC).", "r²SCAN+rVV10 relaxation of a slab in our DFT code, 7 runs (60 to 132 atoms): 43 to 389 s each on 16 vCPUs (AMD EPYC).", "r²SCAN+rVV10 single point of a slab in our DFT code, 3 runs (132 atoms): 449 to 609 s each on 60 vCPUs (Intel Xeon).", "r²SCAN+rVV10 single point of a slab in our DFT code, 4 runs (60 to 72 atoms): 78 to 265 s each on 16 vCPUs (AMD EPYC)."]}